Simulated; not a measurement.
{"material": "amorphous SiO₂/largely crystalline HfO₂ with an oxide layer of 50% Be and 50% Ce", "family": "dipole layers between amorphous silica and largely crystalline hafnia", "design": {"dopant": "Be", "codopant": "Ce", "share": 50}, "added_cations_1e14_per_cm2": {"Be": 3.63, "Ce": 3.63}, "method": "Learned potentials made this structure. NEP89 quenched the two films, and PET-MAD relaxed them, and then, with every mass set to 25 u, melted the middle of the stack at 5000 K, held it at 3200 K for 4.5 ps, cooled it to 1400 K in 9 ps and then to 100 K, and relaxed it. r²SCAN at 500 eV (PAW, Γ point, dipole correction) then relaxed it for up to 12 steps, towards 0.12 eV/Å. Atoms tagged 0 stayed where the potentials put them, and those tagged 2 moved as one body. The undoped stacks' and crystalline oxides' values were calculated beforehand in the DFT code, with the same PAW files. A threshold shift is the vacuum step of a blank, which is the same stack with a layer of HfO₂, less this stack's.", "check_against_measurements": "This method missed its check: for six elements, differences between mean shifts were 0.32 V off, where 0.25 was allowed and predicting no change gives 0.44. That supports a large change's direction, and not its size. The other quantities are unchecked. No measured shift was compared for Be. No measured shift was compared for Ce.", "limits": "There is no silicon channel, gate metal or fixed charge, and the layer was put at the interface by hand. The potentials have no explicit long-range electrostatics. PET-MAD's energies favour large dipoles more than r²SCAN's do, so it probably exaggerates differences between layers. The slab's free faces can set its gap. The melt's height is fixed by an assumed volume for each oxide, which the added thickness mostly repeats.", "note": "This is one small glass. Its step scatters from glass to glass by 0.6 to 1.2 V, depending on the layer, so only the mean of many is a prediction. A state's shares are as the DFT code divides it among the atoms, and another division would give other shares.", "zero_of_the_shifts": "The blank only adds HfO₂ to HfO₂, which should shift nothing, yet its vacuum step lies 0.26 ± 0.05 V from that of the stack with no layer, for an unknown cause. So the zero of these shifts is unsure by about that much, and those from the blank were mostly more negative than the measured ones.", "threshold_shift_of_all_cells_V": {"mean": -0.338, "standard_error": 0.061, "cells": 125, "mean_from_the_stack_with_no_layer": -0.088}, "r2SCAN": {"vacuum_step_hafnia_less_silica_eV": -1.08, "slab_gap_eV": 1.304, "highest_filled_state_shares": {"Si": 0.0, "O": 0.95, "Hf": 0.04, "Ce": 0.0, "Be": 0.0}, "lowest_empty_state_shares": {"Si": 0.0, "O": 0.05, "Hf": 0.0, "Ce": 0.95, "Be": 0.0}, "threshold_shift_V": -0.704, "largest_force_left_eV_per_angstrom": 0.725, "dopants": {"Be": {"effective_coordination_number": 3.17, "oxygen_bond_angstrom": 1.557, "share_of_its_oxygens_on_Si": 0.5, "share_of_its_oxygens_on_Hf": 0.4}, "Ce": {"effective_coordination_number": 4.61, "oxygen_bond_angstrom": 2.208, "share_of_its_oxygens_on_Si": 0.31, "share_of_its_oxygens_on_Hf": 0.69}}, "Si_O_Si_bridges": 42, "oxygens_on_one_Si": 12, "O_O_bonds": 0}, "structure_from_the_learned_potentials": {"cell_angstrom": [10.5, 10.5, 29.0], "elements": "Si Si Si O O Si O Si O O O O O Si O Si O Si O O O Si O O Si O O O O O Si Si Si O Si Si O Si O O O O Si O Si O O O O O Si Si O O O Si Si O O O Si O O Si O O O O O O O O O O Hf O Hf Hf Hf O O Hf O O O O O O Hf Hf O Hf Hf O O Hf Hf O O Hf Hf Hf O O O Hf O Hf O Hf Hf O O O O O Hf O O Hf O O O O O O O O O O Hf O O O O O Hf O O Hf O O O Hf Ce O O Ce Be O Be O O O O Be Ce O O O Be O O Ce", "tags": "01111111100001010101110111110010001100111110011111000000000100001001011121112222112112211221212212122121211122121112112211112121121122212122222111111111111111111111", "positions_angstrom": [[6.223, 4.49, 6.76], [6.29, 4.631, 9.848], [8.296, 2.548, 10.88], [2.513, 2.866, 14.372], [0.981, 7.271, 10.962], [1.109, 5.682, 11.242], [0.839, 4.909, 9.815], [10.421, 10.141, 12.915], [0.114, 5.22, 12.428], [4.187, 0.811, 6.109], [7.568, 8.087, 6.211], [6.368, 3.982, 8.287], [7.666, 4.291, 6.012], [4.994, 9.173, 14.642], [9.73, 7.758, 7.692], [3.774, 3.867, 14.48], [4.166, 2.169, 8.303], [1.965, 1.362, 14.122], [9.373, 4.705, 7.946], [8.755, 2.591, 12.458], [2.634, 5.451, 11.697], [8.408, 1.497, 13.635], [4.89, 8.663, 6.564], [5.104, 3.56, 15.379], [3.696, 10.319, 11.978], [6.893, 6.116, 10.248], [6.774, 9.084, 10.756], [3.2, 0.676, 13.254], [3.679, 10.112, 8.403], [10.27, 10.38, 7.419], [7.283, 10.259, 9.712], [9.988, 9.17, 8.433], [6.169, 7.696, 7.02], [6.127, 0.39, 8.584], [6.204, 7.624, 10.178], [4.195, 5.154, 11.927], [9.416, 6.224, 5.662], [9.2, 7.764, 6.157], [9.535, 3.053, 10.019], [4.875, 6.373, 12.836], [0.428, 8.966, 13.858], [10.499, 9.686, 11.362], [1.184, 8.828, 10.659], [8.571, 9.499, 9.11], [10.389, 3.931, 8.959], [4.702, 7.641, 10.708], [7.808, 1.047, 10.545], [7.067, 3.549, 10.738], [2.563, 9.395, 11.298], [4.626, 9.204, 12.917], [9.216, 4.729, 6.316], [3.746, 9.859, 6.782], [6.428, 7.874, 8.643], [5.076, 3.48, 6.154], [2.205, 9.547, 6.242], [0.645, 10.102, 6.086], [0.906, 2.618, 6.417], [0.977, 9.071, 9.054], [0.717, 1.18, 5.614], [4.789, 4.71, 10.474], [3.995, 2.358, 6.683], [5.842, 6.102, 6.721], [2.51, 2.918, 6.291], [4.596, 0.791, 9.066], [4.4, 0.652, 10.733], [0.59, 2.769, 8.037], [10.373, 3.712, 5.74], [9.083, 2.196, 14.949], [10.183, 8.895, 5.391], [2.372, 8.378, 17.673], [7.616, 5.484, 13.469], [4.362, 3.919, 12.956], [9.726, 4.571, 21.787], [3.256, 3.108, 17.729], [7.921, 4.647, 18.107], [8.853, 7.773, 15.392], [0.977, 0.436, 22.08], [6.226, 8.344, 23.177], [2.722, 3.098, 23.179], [6.226, 9.818, 21.788], [0.325, 4.111, 15.642], [9.621, 2.033, 19.456], [6.225, 1.846, 21.594], [0.945, 0.707, 19.99], [2.607, 0.47, 18.026], [4.474, 1.801, 23.552], [0.976, 1.806, 23.552], [4.49, 0.712, 19.844], [6.226, 2.087, 19.548], [9.725, 3.1, 23.179], [2.727, 9.821, 21.793], [9.739, 7.166, 19.479], [6.222, 3.096, 23.179], [4.397, 8.355, 19.506], [0.976, 7.054, 23.553], [9.729, 8.348, 23.181], [2.555, 6.88, 16.088], [2.726, 1.848, 21.594], [6.17, 5.89, 17.876], [4.475, 0.434, 22.079], [4.473, 5.682, 22.072], [8.034, 9.862, 18.134], [6.229, 7.094, 21.59], [4.443, 5.891, 19.937], [7.971, 1.801, 23.55], [0.951, 9.816, 18.41], [9.366, 6.087, 17.747], [2.753, 2.036, 19.328], [7.976, 7.051, 23.546], [0.975, 5.687, 22.076], [6.246, 7.284, 19.416], [0.972, 4.248, 23.605], [0.817, 2.779, 18.541], [6.195, 3.342, 17.883], [8.926, 2.896, 17.551], [4.474, 4.242, 23.6], [0.167, 2.41, 16.58], [0.967, 5.941, 19.926], [9.732, 1.85, 21.595], [2.726, 8.346, 23.179], [9.854, 0.578, 17.933], [6.415, 8.376, 14.664], [8.03, 8.402, 19.622], [7.974, 3.264, 19.773], [7.974, 4.244, 23.601], [7.954, 5.896, 19.896], [9.728, 9.821, 21.792], [9.839, 8.539, 17.787], [7.769, 4.732, 15.92], [6.225, 4.568, 21.787], [2.629, 7.128, 19.464], [4.515, 3.236, 19.891], [4.477, 7.049, 23.546], [2.724, 7.098, 21.592], [9.736, 7.1, 21.593], [4.983, 0.019, 15.537], [7.974, 5.683, 22.074], [0.736, 1.058, 13.079], [2.722, 4.57, 21.79], [7.975, 0.432, 22.079], [4.478, 9.491, 23.604], [7.974, 9.493, 23.605], [0.978, 9.496, 23.609], [4.504, 4.508, 18.321], [9.465, 4.584, 14.156], [1.33, 1.015, 15.578], [8.872, 0.003, 13.254], [4.453, 9.8, 17.907], [9.711, 7.263, 16.711], [6.326, 8.644, 17.83], [7.762, 8.898, 15.314], [6.821, 1.483, 13.911], [6.341, 0.765, 17.953], [3.05, 5.942, 17.775], [7.85, 10.214, 16.111], [4.68, 7.737, 12.199], [6.309, 5.885, 14.916], [8.01, 0.651, 19.863], [3.302, 5.337, 15.018], [3.91, 8.16, 15.321], [10.294, 8.027, 14.82], [0.963, 8.454, 19.831], [0.616, 7.081, 15.758], [6.588, 1.823, 15.969]]}, "structure_after_r2SCAN": {"cell_angstrom": [10.5, 10.5, 29.0], "elements": "Si Si Si O O Si O Si O O O O O Si O Si O Si O O O Si O O Si O O O O O Si Si Si O Si Si O Si O O O O Si O Si O O O O O Si Si O O O Si Si O O O Si O O Si O O O O O O O O O O Hf O Hf Hf Hf O O Hf O O O O O O Hf Hf O Hf Hf O O Hf Hf O O Hf Hf Hf O O O Hf O Hf O Hf Hf O O O O O Hf O O Hf O O O O O O O O O O Hf O O O O O Hf O O Hf O O O Hf Ce O O Ce Be O Be O O O O Be Ce O O O Be O O Ce", "tags": "01111111100001010101110111110010001100111110011111000000000100001001011121112222112112211221212212122121211122121112112211112121121122212122222111111111111111111111", "positions_angstrom": [[6.223, 4.49, 6.76], [6.255, 4.599, 9.838], [8.286, 2.527, 10.844], [2.141, 2.884, 13.747], [1.446, 7.171, 10.968], [1.112, 5.598, 11.258], [0.776, 4.95, 9.804], [10.254, 9.918, 12.834], [0.003, 5.358, 12.407], [4.187, 0.811, 6.109], [7.568, 8.087, 6.211], [6.368, 3.982, 8.287], [7.666, 4.291, 6.012], [4.547, 8.83, 14.434], [9.73, 7.758, 7.692], [3.375, 3.763, 14.239], [4.166, 2.169, 8.303], [1.807, 1.294, 13.82], [9.373, 4.705, 7.946], [8.791, 2.571, 12.405], [2.511, 4.939, 11.702], [8.446, 1.47, 13.59], [4.89, 8.663, 6.564], [4.312, 3.356, 15.509], [3.615, 10.324, 11.865], [6.764, 6.102, 10.281], [6.72, 9.063, 10.751], [3.183, 0.712, 13.127], [3.679, 10.112, 8.403], [10.27, 10.38, 7.419], [7.264, 10.235, 9.706], [9.988, 9.17, 8.433], [6.169, 7.696, 7.02], [6.127, 0.39, 8.584], [6.116, 7.626, 10.152], [4.096, 4.935, 11.839], [9.416, 6.224, 5.662], [9.2, 7.764, 6.157], [9.525, 3.032, 9.986], [4.641, 6.273, 12.603], [0.129, 8.827, 13.922], [10.339, 9.231, 11.374], [1.178, 8.72, 10.624], [8.571, 9.499, 9.11], [10.389, 3.931, 8.959], [4.566, 7.672, 10.504], [7.789, 1.028, 10.536], [7.062, 3.54, 10.725], [2.414, 9.565, 11.161], [4.33, 9.033, 12.75], [9.216, 4.729, 6.316], [3.746, 9.859, 6.782], [6.428, 7.874, 8.643], [5.076, 3.48, 6.154], [2.205, 9.547, 6.242], [0.645, 10.102, 6.086], [0.906, 2.618, 6.417], [0.977, 9.071, 9.054], [0.717, 1.18, 5.614], [4.728, 4.555, 10.404], [3.995, 2.358, 6.683], [5.842, 6.102, 6.721], [2.51, 2.918, 6.291], [4.596, 0.791, 9.066], [4.419, 0.662, 10.712], [0.59, 2.769, 8.037], [10.373, 3.712, 5.74], [9.277, 2.076, 14.828], [10.183, 8.895, 5.391], [1.859, 7.882, 17.361], [7.495, 5.234, 13.297], [4.5, 3.84, 13.007], [9.177, 3.91, 21.405], [2.286, 2.687, 17.319], [7.459, 4.087, 17.766], [8.358, 7.442, 15.061], [0.428, -0.225, 21.698], [5.677, 7.684, 22.794], [2.173, 2.437, 22.797], [5.677, 9.157, 21.405], [0.35, 4.076, 15.601], [9.092, 1.492, 19.113], [5.677, 1.185, 21.212], [0.452, 0.048, 19.657], [2.048, -0.016, 17.669], [3.925, 1.14, 23.17], [0.427, 1.145, 23.17], [3.964, 0.056, 19.504], [5.695, 1.507, 19.196], [9.177, 2.439, 22.797], [2.178, 9.16, 21.411], [9.221, 6.606, 19.121], [5.674, 2.436, 22.796], [3.866, 7.716, 19.146], [0.427, 6.393, 23.17], [9.18, 7.688, 22.799], [2.012, 6.56, 15.73], [2.177, 1.188, 21.211], [5.643, 5.333, 17.418], [3.927, -0.226, 21.696], [3.925, 5.022, 21.69], [7.515, 9.312, 17.854], [5.68, 6.434, 21.208], [3.893, 5.206, 19.473], [7.423, 1.141, 23.168], [0.407, 9.289, 18.083], [8.802, 5.638, 17.33], [2.184, 1.462, 19.062], [7.428, 6.391, 23.164], [0.426, 5.027, 21.694], [5.685, 6.653, 19.008], [0.423, 3.588, 23.223], [0.381, 2.354, 18.715], [5.772, 2.763, 17.481], [8.868, 2.675, 17.334], [3.925, 3.582, 23.218], [0.346, 2.394, 16.536], [0.427, 5.336, 19.521], [9.183, 1.19, 21.213], [2.178, 7.686, 22.797], [9.318, 0.073, 17.67], [5.931, 7.997, 14.458], [7.482, 7.792, 19.261], [7.396, 2.643, 19.405], [7.425, 3.583, 23.219], [7.429, 5.274, 19.506], [9.179, 9.16, 21.41], [9.291, 8.055, 17.447], [7.36, 4.196, 15.564], [5.676, 3.907, 21.405], [2.101, 6.491, 19.085], [3.933, 2.591, 19.262], [3.928, 6.389, 23.163], [2.176, 6.437, 21.21], [9.188, 6.439, 21.211], [4.586, -0.298, 15.269], [7.426, 5.022, 21.692], [0.677, 0.763, 12.799], [2.174, 3.91, 21.408], [7.427, -0.228, 21.697], [3.929, 8.83, 23.222], [7.426, 8.832, 23.222], [0.429, 8.836, 23.227], [3.903, 3.876, 17.675], [9.389, 4.468, 14.114], [1.32, 1.023, 15.312], [8.759, -0.04, 13.12], [3.913, 9.252, 17.63], [9.164, 6.848, 16.375], [5.796, 8.099, 17.471], [7.279, 8.551, 15.008], [6.83, 1.523, 13.776], [5.812, 0.214, 17.63], [2.563, 5.459, 17.292], [7.368, 9.852, 15.806], [4.393, 7.622, 11.966], [6.075, 5.53, 14.617], [7.445, 0.043, 19.531], [2.876, 5.267, 14.544], [3.368, 7.951, 15.09], [9.818, 7.777, 14.586], [0.424, 7.841, 19.448], [0.051, 6.66, 15.385], [6.082, 1.306, 15.705]]}, "run_times": ["melt and quench of 2 cells with the learned potential PET-MAD, 64 runs (164 atoms): 2,115 to 5,025 s each on 4 vCPUs (AMD EPYC, Intel Xeon).", "r²SCAN relaxation, 128 runs (164 atoms): 393 to 2,494 s each on 16 vCPUs (AMD EPYC, Intel Xeon).", "HSE06 single point, 4 runs (164 atoms): 397 to 763 s each on 16 vCPUs (AMD EPYC)."]}